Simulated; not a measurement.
{"material": "amorphous Al₆₁Hf₁₈Si₁₄Zr₇ oxide", "nominal_atomic_percent": {"Al": 22.63, "Hf": 6.68, "O": 62.89, "Si": 5.19, "Zr": 2.6}, "how_its_cells_were_made": "The learned potential PET-MAD-S 1.6 cooled 6 melts of about 99 atoms (starting temperature 2900 to 3800 K) at 65 to 84 K/ps, with its pressure corrected to DFT's, to 45% of their starting temperature, and then to 300 K in a few ps. VASP, in r²SCAN+rVV10 without spin, then relaxed each glass's atoms and volume at 0 K. Springs kept the hot anions from pairing. So fast a quench leaves more disorder than a real glass has, and the composition may really crystallise or unmix.", "cell": "Number 3 of 6. One cell's values scatter about the glass's.", "atoms_in_the_cell": {"Al": 22, "Hf": 6, "O": 63, "Si": 6, "Zr": 3}, "structure": {"method": "A learned potential's quench, last relaxed in r²SCAN+rVV10 by our DFT code.", "cubic_cell_side_angstrom": 10.513, "positions_angstrom": {"Al": [[3.88, 3.92, 1.96], [6.06, 2.21, 7.42], [9.01, 3.88, 1.71], [3.47, 4.32, 7.19], [0.4, 7.44, 9.83], [4.52, 7.4, 7.38], [6.68, 4.87, 0.64], [6.58, 0.56, 5.3], [4.33, 6.75, 2.93], [4.07, 9.63, 2.99], [10.17, 2.56, 4.21], [9.03, 9.66, 9.67], [7.7, 6.22, 3.45], [9.04, 4.63, 5.68], [0.85, 5.74, 7.65], [5.11, 3.03, 9.91], [8.04, 2.35, 9.71], [0.07, 6.62, 2.25], [1.14, 9.38, 1.5], [1.94, 8.79, 7.87], [6.28, 5.07, 7.79], [2.18, 1.49, 2.74]], "Hf": [[7.16, 7.67, 9.53], [1.83, 4.74, 4.31], [2.78, 1.57, 8.61], [1.72, 7.89, 4.99], [3.91, 1.94, 4.92], [9.28, 9.18, 3.79]], "O": [[1.42, 9.61, 6.24], [3.33, 3.77, 5.49], [10.26, 0.86, 7.16], [5.93, 4.58, 9.44], [10.2, 8.01, 5.3], [4.61, 5.64, 7.36], [6.8, 6.6, 0.52], [9.75, 5.52, 6.99], [8.94, 2.81, 8.31], [0.78, 7.68, 1.06], [2.81, 10.17, 8.58], [9.03, 0.93, 10.15], [1.96, 4.31, 8.11], [7.99, 3.69, 0.27], [3.55, 8.09, 3.8], [8.18, 9.41, 2.13], [8.76, 2.6, 3.03], [2.99, 7.89, 6.78], [1.35, 2.78, 3.6], [7.76, 8.56, 5.12], [2.21, 7.89, 9.49], [6.96, 1.12, 1.71], [7.2, 9.65, 10.3], [7.95, 5.85, 5.15], [6.14, 1.99, 4.14], [10.33, 5.06, 1.5], [1.0, 0.77, 1.64], [7.59, 4.89, 2.35], [9.19, 2.82, 5.74], [10.3, 4.42, 4.41], [0.7, 9.09, 3.23], [8.03, 0.46, 4.18], [2.92, 9.55, 1.52], [3.81, 1.89, 10.21], [5.6, 9.76, 4.34], [6.06, 7.13, 3.58], [5.38, 9.5, 1.69], [4.13, 6.94, 1.22], [6.4, 1.96, 9.18], [7.53, 1.1, 6.79], [9.09, 7.2, 3.0], [1.7, 5.92, 5.95], [5.34, 3.76, 1.08], [5.62, 7.85, 6.18], [4.33, 2.93, 7.95], [5.14, 1.11, 6.28], [3.72, 5.15, 3.25], [0.41, 5.73, 9.44], [9.18, 7.89, 10.06], [3.69, 2.43, 2.85], [5.12, 8.01, 8.96], [1.08, 1.95, 9.6], [3.06, 0.35, 3.86], [2.22, 1.55, 6.33], [0.42, 7.67, 7.88], [2.53, 4.17, 0.9], [6.69, 3.72, 6.81], [1.36, 6.48, 3.47], [7.35, 6.47, 7.92], [8.45, 9.04, 8.02], [0.12, 0.83, 4.63], [10.23, 2.71, 0.88], [0.27, 9.97, 10.38]], "Si": [[7.43, 1.63, 3.18], [0.12, 1.18, 0.23], [0.91, 0.6, 6.03], [6.18, 8.28, 4.8], [6.9, 10.01, 1.36], [8.97, 1.86, 7.04]], "Zr": [[8.9, 7.5, 6.77], [0.96, 4.06, 10.37], [3.82, 8.41, 0.04]]}}, "density": {"method": "The volume that VASP's r²SCAN+rVV10 gave after the learned potential's quench.", "known_error": "It was 4% from the measured density (root mean square) in 45 oxide glasses and dense films.", "g_per_cm3": 4.45}, "thermal_conductivity": {"method": "Calculated by the harmonic theory of Allen and Feldman, in r²SCAN+rVV10 without spin, by our plane-wave PAW DFT code. That relaxed the cell's atoms again at its volume, to 0.003 eV/Å, and found its force constants by perturbation theory, at 500 eV and Γ. They were interpolated to 4×4×4 wavevectors, with the long-ranged forces of the Born charges. A mode's diffusivity sums its couplings to the others by the heat flux, and we gave that sum's delta function a Gaussian's standard deviation of 1.4 meV, which is four spacings of the lower half of the modes. The modes have Bose–Einstein statistics, and the structure is frozen at every temperature. Anharmonicity, the long free paths of sound waves, any electrons' heat and a film's interfaces are left out.", "known_error": "It usually reads low, and it failed its check on films. For about 55 bulk oxide glasses at room temperature, it gave a median 0.8 of the measured value, and 0.65 to 1.1 for eight in ten. About a quarter of those were measured as diffusivities, which we multiplied by our own heat capacities. For 19 oxide and nitride films the median was 0.8 too, but that range was 0.5 to 1.6, and it predicted the changes between one laboratory's films no better than assuming none. In–Zn and In–Ga–Zn oxides read 0.45 to 0.75, and no oxide of Hf or Zr could be checked. Other temperatures are nearly unchecked, and the cold values can be much lower still, as Si₃N₄'s was at 100 K.", "at_300_k_w_per_m_k": 0.958, "along_x_y_and_z_at_300_k_w_per_m_k": [0.948, 1.02, 0.91], "by_temperature_w_per_m_k": {"100 K": 0.39, "150 K": 0.593, "200 K": 0.751, "250 K": 0.87, "300 K": 0.958, "400 K": 1.07, "500 K": 1.14, "600 K": 1.18}}, "dielectric_response": {"method": "Perturbation theory in r²SCAN+rVV10 by our DFT code, on a shifted 2×2×2 mesh, with the ions' part from the harmonic modes at Γ. One soft mode can dominate that part in a cell.", "known_error": "These weren't themselves checked against measurements. In 356 oxide cells both constants were a median 2% above those of a method in VASP, whose static constant erred by about 25% against measured oxides. That one was 1.6 to 1.8 times too high for five of nine films with much La or Zr, and only 0.4 to 0.6 of the four highest measured constants, those of Nb₂O₅, SrTa₂O₆, LaLuO₃ and a bismuth borate.", "electronic_dielectric_constant": 3.13, "static_dielectric_constant": 9.78, "mean_born_charges_e": {"Al": 2.87, "Hf": 4.5, "O": -1.96, "Si": 3.35, "Zr": 4.45}}, "run_times": ["r²SCAN+rVV10 relaxation, perturbation theory with a field and Allen–Feldman sums in our DFT code (100 atoms): 572 s on 16 vCPUs (AMD EPYC)."]}